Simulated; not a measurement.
{"formula": "Hf2TaB6", "space_group": "P6/mmm", "property": "Bader charges", "method": {"name": "r²SCAN, with Bader's analysis of the density", "program": "our DFT code", "known_error": "In our tests on over 100 crystals, our DFT code's and VASP's mean charges of an element differed by 0.01 e in the median, and by about 0.3 e at most, in perchlorates, where our DFT code's match a calculation with all the electrons."}, "notes": ["A Bader charge is not an oxidation state: in a salt it's usually smaller, and in an alloy it also counts how the atoms share the space.", "Our own script averages the atoms' charges, and gives any maximum of the density on a bond between two like atoms of a non-metal or metalloid to those atoms.", "Electrons between the atoms, as in an electride, count as an atom's unless the density has a maximum there.", "The values leave out spin–orbit coupling."], "values": {"mean_charges_e": {"Hf": 1.68, "Ta": 1.49, "B": -0.81}, "mean_basin_volumes_Å3": {"Hf": 11.1, "Ta": 12.0, "B": 8.7}}, "structure": {"cell": {"a": 5.401, "c": 3.416}, "sites": [["Hf", "2c", "1/3", "2/3", 0], ["Ta", "1a", 0, 0, 0], ["B", "6k", 0.3315, 0, 0.5]], "relaxed_in": "r²SCAN", "starting_structure": "a calculated one from the Alexandria database"}, "ground_state": {"method": "r²SCAN", "program": "our DFT code", "energy_above_hull_meV_per_atom": 15, "magnetic_order": "none"}, "run_times": {"this_property": ["Our DFT code, r²SCAN single point with Bader charges (9 atoms, 1,215 k-points): 23 s on 4 vCPUs (AMD EPYC)."]}}